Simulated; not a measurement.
{"step": "Ti(CH3CH(CH2)CH3)(CH3)Cl2* → Ti(CH3C(CH2)CH3)(CH3)Cl2* + H*", "abbreviations": {"CH3CH(CH2)CH3": "isobutyl, C4H9"}, "face": "γ-TiAl(110)", "about": "Part of a network of reactions for the thermal atomic layer deposition of TiAl on itself. The slab was cut from the crystal at rev-vdW-DF2's lattice (a = 2.808, c = 4.064 Å), and is 8.4 Å thick, with its lowest 57% of atoms held and Al outermost. Its indices are those of the usual four-atom cell, whose a is √2 times that one. In rev-vdW-DF2 it had the lowest surface energy, by only 1 to 3%, of 8 endings of 5 low-index faces that aren't polar, each in its smallest cell, at chemical potentials midway between those of the film's equilibria with its two neighbouring solids. In rev-vdW-DF2's tests of this slab with Cl, CO and an adatom, a finer k-mesh than the energies' moved an energy of adsorption by up to 0.02 eV (1.3%), a wider cell (where the site was the same) by 0.02 eV (1.4%), and more held layers by 0.09 eV (6.0%), where the percentages are of those energies' mean size. The film is taken to be this form of the crystal, though it may grow in another, or be amorphous. The clean slab has no moment in rev-vdW-DF2, but r²SCAN+rVV10 has a magnetic state that is 5 meV an atom lower, which isn't used.", "method": "Plane-wave PAW DFT in our DFT code. rev-vdW-DF2 made the structures and vibrations, from starts that learned potentials proposed, and r²SCAN+rVV10, optB88-vdW and RPBE are single points on those structures. optB88-vdW is close kin to rev-vdW-DF2, so their agreement shows little, and RPBE has no dispersion, so it binds large fragments too weakly. A star marks what is adsorbed. Each fragment is alone in its cell on a clean face, where a film that grows is crowded and rough. Energies are electronic, with no zero-point energy unless they say so. The slab is Al48Ti36, with its lowest 48 atoms held, in a cell of 1.37 nm² by 27.5 Å, with a dipole correction. Its k-mesh is 2×2 shifted for structures and 3×3 for energies, which are extrapolated from a Gaussian smearing of 0.2 eV. Each energy had a search for lower electronic states. rev-vdW-DF2's also tested for a magnet, and the other methods have spin only where it found one. Wavenumbers are with the slab held still, so by the reduced mass the stretch of a bond to one of its atoms is too low, by up to about half where that atom is much the lighter. Reactants and products are each at their lowest found, and apart, from runs that aren't among those timed here. Atoms count as bonded within 1.22 times the sum of their covalent radii plus 0.1 Å, and hollows of different stacking aren't told apart.", "search": "The learned potential PET-MAD began 18 scans and 40 guesses with the bonds half made, and refined the lowest, which it also tried at 24 other places. Another learned potential climbed from 32 copies of the lowest tops. DFT tried 3 of the lowest paths, and a lower one may exist. Moves between sites and conformers are taken to be faster than the step. One calculator jumped between all these structures, which is the likely cause of any warning on its trajectory's energy.", "known_errors": ["Against 15 barriers of small molecules on Ru, Rh, Ir and NiAl, derived from measurements (three are those of functionals that match molecular beams, one of them RPBE), the mean absolute error was 0.41 eV (46% of the mean size) in rev-vdW-DF2, 0.50 (55%) in r²SCAN+rVV10, 0.35 (39%) in optB88-vdW and 0.16 (18%) in RPBE. On average rev-vdW-DF2 put the 7 from the gas 0.56 eV (77%) too low, the 5 splittings on the surface 0.29 eV (31%) too low and the 3 recombinations 0.28 eV (22%) too high. In rev-vdW-DF2, 29 differences between them of over 0.2 eV (0.87 on average) were 58% off, and 86% had the right sign. So rev-vdW-DF2 missed our pass mark (0.2 eV and 25%, with differences under 50% off and 85% right in sign). RPBE met it. Trends between faces are barely tested. No measured case had a halogen, a precursor or a large ligand, or was on Mo or a silicide.", "In all 26 whole reactions that were checked against tabulated enthalpies (of metal halides, carbonyls and RuO₄), all four methods put the way from the gaseous precursor to the film too far uphill, by a mean 1.6 to 1.9 eV a molecule (47% to 57% of the mean size). Their spread doesn't show this error, and how it's shared among the steps is unknown.", "A random 162 steps were searched again on PET-MAD alone, about three times as hard and from another seed. In rev-vdW-DF2 its top was over 0.1 eV lower (about 14% of a typical barrier) in 24, and that much higher in 11. Only 10 of the lower ones were converged saddles that lead to the products, and those were at most 0.5 eV lower.", "As a test of the program alone, VASP made r²SCAN+rVV10 single points on the same structures for 1099 steps of smaller fragments without spin. Its barriers differed from our DFT code's by a mean 0.004 eV (0.6% of their mean size), and by at most 0.03."], "outcome": "The top is a saddle that was converged on DFT's forces, with a negative curvature along its mode. DFT relaxations from its two sides gave the structures before and after it. Those could stop at 0.05 eV/Å, so either may be a shelf and no true minimum.", "top_above_the_reactants_eV": {"rev-vdW-DF2": 0.88, "r²SCAN+rVV10": 0.9, "optB88-vdW": 0.88, "RPBE": 0.9, "range": "0.02 eV, 2% of their mean size (0.02 eV without RPBE)"}, "reaction_energy_eV": {"rev-vdW-DF2": 0.14, "r²SCAN+rVV10": 0.18, "optB88-vdW": 0.16, "RPBE": 0.44, "range": "0.30 eV, 130% of their mean size (0.04 eV without RPBE)", "signs": "agree"}, "rates": {"about": "By transition-state theory, at kT/h over the highest in free energy of the top and the two sides, with no tunnelling, diffusion or count of equivalent paths. Where two fragments meet, a constant is per site, and is to be multiplied by both coverages. The adsorbate's atoms vibrate harmonically on a rigid slab, with imaginary modes and those under 50 cm⁻¹ raised to that, which understates the entropy of what is loosely bound.", "°C": [200, 300, 400], "forward": {"rev-vdW-DF2_zero_point_change_to_the_top_eV": -0.13, "rev-vdW-DF2_prefactor_over_the_top_at_300_°C_per_s": "8.2e+12", "log10_rate_constant_per_s": {"rev-vdW-DF2": [4.9, 6.4, 7.4], "r²SCAN+rVV10": [4.7, 6.2, 7.3], "optB88-vdW": [4.9, 6.4, 7.4], "RPBE": [4.7, 6.2, 7.2], "range": [0.2, 0.2, 0.2], "range_without_RPBE": [0.2, 0.2, 0.1]}}, "backward": {"rev-vdW-DF2_zero_point_change_to_the_top_eV": 0.03, "rev-vdW-DF2_prefactor_over_the_top_at_300_°C_per_s": "3.2e+13", "log10_rate_constant_per_s": {"rev-vdW-DF2": [5.2, 6.7, 7.8], "r²SCAN+rVV10": [5.4, 6.9, 7.9], "optB88-vdW": [5.4, 6.9, 7.9], "RPBE": [8.3, 9.2, 9.9], "range": [3.1, 2.5, 2.1], "range_without_RPBE": [0.2, 0.2, 0.1]}}}, "in_rev-vdW-DF2": {"apart": {"Ti(CH3CH(CH2)CH3)(CH3)Cl2*": "Ti to 4 Al and 1 Ti; C to 1 Al (×2); Cl to 1 Al (×2)", "Ti(CH3C(CH2)CH3)(CH3)Cl2*": "Ti to 4 Al and 1 Ti; C to 1 Al (×3); Cl to 1 Al (×2)", "H*": "H to 1 Al and 2 Ti"}, "along_the_path": {"before": {"eV_against_the_top_on_the_structures_mesh": -0.06, "parting_C5–H6_Å": 1.23, "bonded": "Ti to 4 Al and 1 Ti; C to 1 Al; Cl to 1 Al (×2)"}, "top": {"eV_against_the_top_on_the_structures_mesh": 0.0, "parting_C5–H6_Å": 1.53, "bonded": "Ti to 4 Al and 1 Ti; H to 1 Al; C to 1 Al; Cl to 1 Al (×2)"}, "after": {"eV_against_the_top_on_the_structures_mesh": -0.51, "parting_C5–H6_Å": 2.86, "bonded": "Ti to 4 Al and 1 Ti; H to 1 Al; C to 1 Al; Cl to 1 Al (×2)"}}, "at_the_top": {"bonds_to_the_slab_Å": {"Ti1–Al(s)": [2.78, 2.88, 3.0, 3.07], "Ti1–Ti(s)": [2.9], "H6–Al(s)": [1.92], "C15–Al(s)": [2.1], "Cl19–Al(s)": [2.33], "Cl20–Al(s)": [2.28]}, "own_bonds_Å": {"Ti1–C2": 2.34, "Ti1–C5": 2.64, "C2–C5": 1.42, "Ti1–H6": 1.89, "C5–C7": 1.52, "C5–C11": 1.52, "Ti1–C15": 2.48, "Ti1–Cl19": 2.54, "Ti1–Cl20": 2.55}, "bader_charge_e": -1.52, "bader_charges_e": {"Ti1": 1.34, "C2": -0.22, "C5": -0.03, "C7": 0.03, "C11": 0.03, "C15": -0.74, "Cl19": -0.79, "Cl20": -0.79}, "work_function_eV": {"clean": 4.29, "with_it": 4.13}, "d_band_centre_of_the_bonded_atoms_when_clean_eV": 1.13, "largest_move_of_a_slab_atom_Å": 0.18, "wavenumbers_cm-1": "490i 47 69 74 101 109 135 145 159 172 184 194 202 217 222 239 251 267 273 291 391 397 400 425 559 587 622 709 786 821 879 920 946 1002 1019 1103 1185 1238 1327 1345 1361 1374 1399 1403 1415 1421 1430 1446 1478 2839 2923 2928 2977 2982 2991 3036 3054 3058 3064 3142", "structure_Å": "Ti1 0.00 0.00 1.67; C2 0.39 0.62 3.90; H3 0.68 -0.31 4.39; H4 -0.52 1.08 4.26; C5 1.41 1.45 3.37; H6 1.46 1.18 1.87; C7 1.16 2.95 3.31; H8 1.92 3.45 2.69; H9 0.17 3.21 2.92; H10 1.25 3.36 4.33; C11 2.87 1.13 3.64; H12 3.05 0.05 3.69; H13 3.53 1.56 2.87; H14 3.14 1.57 4.61; C15 -1.98 1.36 2.25; H16 -2.15 0.62 3.03; H17 -1.54 2.28 2.67; H18 -3.02 1.66 1.97; Cl19 -1.59 -1.82 2.47; Cl20 1.72 -1.74 2.37; Ti(s) -0.01 -0.22 -1.22; Al(s) -2.01 1.18 0.16; Al(s) 2.07 1.18 0.05; Al(s) 2.08 -1.62 0.11; Al(s) -2.01 -1.66 0.18"}}, "notes": ["Past the top further bonds part, to give TiH(CH3)Cl2* + CH3C(CH2)CH3*, so the path doesn't end at the equation's products, and any backward rate follows only from detailed balance."], "run_times": ["a search for a fragment's poses with the learned potential PET-MAD (104 atoms): 1,371 s on 16 vCPUs (Intel Xeon).", "a search for a step's saddles with the learned potential PET-MAD (104 atoms): 864 s on 16 vCPUs (AMD EPYC).", "rev-vdW-DF2 search for a saddle and its ends in our DFT code, with the learned potential PET-MAD choosing the steps, 2 runs (104 atoms): 926 to 1,120 s each on 16 vCPUs (AMD EPYC, Intel Xeon).", "rev-vdW-DF2 relaxation of a slab in our DFT code (84 atoms): 24 s on 16 vCPUs (AMD EPYC).", "rev-vdW-DF2 single point on a slab in our DFT code, with a search for lower electronic states, 3 runs (84 to 104 atoms): 22 to 315 s each on 16 vCPUs (AMD EPYC).", "r²SCAN+rVV10 single point on a slab in our DFT code, with a search for lower electronic states, 2 runs (84 to 104 atoms): 122 to 625 s each on 16 vCPUs (AMD EPYC, Intel Xeon).", "optB88-vdW single point on a slab in our DFT code, with a search for lower electronic states, 2 runs (84 to 104 atoms): 37 to 54 s each on 16 vCPUs (AMD EPYC).", "RPBE single point on a slab in our DFT code, with a search for lower electronic states, 2 runs (84 to 104 atoms): 27 to 153 s each on 16 vCPUs (AMD EPYC, Intel Xeon).", "searches for saddles and their ends with a learned potential, and not DFT (104 atoms): 17 s on one shared H100.", "rev-vdW-DF2 force constants of an adsorbate by finite differences in our DFT code, 4 runs (104 atoms): 432 to 1,591 s each on 16 vCPUs (AMD EPYC, Intel Xeon)."]}